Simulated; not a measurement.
{"formula": "TaO(PO4)", "space_group": "Pnma", "property": "a calculation that gave no result", "of": {"calculation": "a search for hops corrected by DFT", "settings": {"ion": "O", "by": "vacancy", "directions": 1}}, "method": {"name": "a search for hops corrected by DFT, for the crystal as relaxed in r²SCAN", "program": "UPET 0.3.1, and the DFT code"}, "notes": ["The remaining notes are on the crystal's structure and ground state.", "In a wide-gap oxide of Ti, V, Nb, Ta, Mo or W, the gap in r²SCAN is typically 0 to 15% below the measured edge of absorption, by our tests."], "structure": {"cell": {"a": 11.329, "b": 5.366, "c": 6.721}, "sites": [["Ta", "4c", 0.0625, 0.25, 0.1684], ["P", "4c", 0.346, 0.25, 0.9724], ["O", "4a", 0, 0, 0], ["O", "4c", 0.215, 0.25, 0.0295], ["O", "4c", 0.4186, 0.25, 0.1647], ["O", "8d", 0.1278, 0.5155, 0.3533]], "relaxed_in": "r²SCAN", "starting_structure": "a calculated one from the Materials Project"}, "ground_state": {"method": "r²SCAN", "program": "dft", "energy_above_hull_meV_per_atom": 0, "magnetic_order": "none"}, "notes_on_the_results": {"notes": ["No barrier is given for O by vacancies, since one candidate hop's saddle wasn't reached or wasn't sought, and the learned potential's rough energy halfway along it, 2.49 eV in this supercell, leaves open that this hop gives a lower path, once 1.33 eV is allowed for that energy's error. The search ran in the learned potential PET-MAD, in a supercell of 56 atoms that repeats every 8.6 Å, with the crystal's lattice held. The vacancy is made by removing O²⁻, against a uniform background charge. O has covalent bonds here, so a real vacancy may take a lower charge. In PET-MAD the perfect supercell is slightly unstable: relaxed from small random shifts, its atoms end up to 0.22 Å from their sites, and its energy falls by 0.9 meV per atom, or 0.05 eV in all. The hops are those of the distorted supercell, with one of each kind standing for the rest. As the potential relaxes it in this supercell, without DFT, the vacancy is lowest at O4. It is as low at O4, 0.14 eV higher at O3, 0.15 eV higher at O3 and 0.33 eV higher at O2. In r²SCAN, O1 is the lowest, and O1 is as low, O4 is 0.98 eV higher, O4 is 0.99 eV higher, O3 is 1.21 eV higher, O3 is 1.21 eV higher, O2 is 1.38 eV higher and O2 is 1.39 eV higher. As DFT relaxed O4, an atom moved 0.8 Å, so its energy may be another form's. As DFT relaxed O4, an atom moved 0.8 Å, so its energy may be another form's. As DFT relaxed O3, an atom moved 0.8 Å, so its energy may be another form's. As DFT relaxed O3, an atom moved 0.8 Å, so its energy may be another form's. Energies are counted from the vacancy's lowest form, and the potential's values, in the same supercell, are in brackets. Those values and all of the potential's other figures below come from structures that the potential relaxed and DFT didn't. The potential's figures are counted from its own lowest form, which it puts 1.58 eV below the one that is lowest in r²SCAN. The vacancy's hop calculated in r²SCAN is one from O1 to O1, of 2.68 Å along b, with its saddle at 1.19 eV (2.73). The potential's own energies, on structures that it relaxed and DFT didn't, give 2.73 eV in this supercell. Taken as they stand, DFT's give a path along b at 1.19 eV. That figure is at best an upper limit, and doesn't count as a value. The potential's own figures are also in doubt, since the vacancy's forms shift against each other by 1.90 eV between supercells of 56 and 224 atoms. Within one search, any second potential only recalculates the energies, with no atom moved, and its figures aren't given here.", "The remaining notes are on the crystal's structure and ground state.", "The crystal's relaxation began in space group P2_1/m with 28 atoms in the primitive cell, and ended within 0.03 Å of the higher symmetry of space group Pnma."]}, "run_times": {"this_calculation": ["The learned potential PET-MAD, relaxations and nudged elastic bands for a vacancy's hops, then single points of the smaller cell in PET-OMat (55 atoms, at least 24 paths, minima and saddles relaxed again with 223 atoms): 4.4 h on 16 vCPUs (AMD EPYC).", "The learned potential PET-MAD, finite-difference Hessian to precondition DFT's steps, 9 runs (55 atoms): 50 to 66 s each on 4 vCPUs (AMD EPYC), summing to 8.9 min.", "r²SCAN single point, 71 runs (55 atoms, 1 k-point, charged cell): 12 to 21 s each on 4 vCPUs (AMD EPYC), summing to 18 min.", "Together these used 72 vCPU-hours."]}}